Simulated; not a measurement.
{"formula": "TiCrNi6", "space_group": "P-6m2", "property": "magnetic ground state among collinear orders", "method": {"name": "r²SCAN", "program": "dft", "known_error": "On metals of V to Ni other than oxides and halides in our tests, it told rightly whether a magnet has a net moment or is an antiferromagnet in 82 of 96, made strong magnets' net moments 14% too large on average, and gave moments to 13 of 22 that have no magnetic order. Its competing phases and elements may have used any of our builds. Put on one zero, their energies agreed within 0.13 meV per atom in nine of ten, but about one magnetic run in fifty ended in another state."}, "notes": ["The moments are spins alone, and a site's is that within a sphere whose radius is about 0.4 of its atom's shortest bond.", "r²SCAN puts the magnetic metals Cr, Fe and Co too low in energy beside many of their compounds, so one that has been made can seem unstable, most of all where that element is among its competing phases.", "Plain r²SCAN's moments in the antiferromagnetic metals that we tested were about right where the measured ones are large, but 1 to 2 μB too high where those are about 2 μB or less. Plain r²SCAN also gives moments, small or large, to many metals that have no magnetic order."], "caution": "Some of these results are doubtful; see the notes after them.", "structure": {"cell": {"a": 5.024, "c": 4.091}, "sites": [["Ti", "1a", 0, 0, 0], ["Cr", "1d", "1/3", "2/3", 0.5], ["Ni", "3j", 0.5008, 0.4992, 0], ["Ni", "3k", 0.8287, 0.1713, 0.5]], "relaxed_in": "r²SCAN", "starting_structure": "a calculated one, made by putting other elements into a structure from the Materials Project or the Crystallography Open Database and relaxing it with the learned potential PET-OMat"}, "values": {"magnetic_order": "antiferromagnetic", "kind_of_order_is_decided_in_this_method": true, "net_moment_μB_per_formula_unit": 0.0, "site_moments_μB": {"Cr": [2.52, -2.52]}, "list_of_orders": [{"order": "the ground state's order (spins opposed in all of the Cr–Cr pairs at 4.09 Å and none at 5.02 Å)", "energy_meV_per_magnetic_atom": -1.5}, {"order": "parallel spins", "energy_meV_per_magnetic_atom": 0}, {"order": "spins opposed in all of the Cr–Cr pairs at 4.09 Å and 1/3 at 5.02 Å", "energy_meV_per_magnetic_atom": 7.9}, {"order": "spins opposed in half of the Cr–Cr pairs at 4.09 Å and none at 5.02 Å", "energy_meV_per_magnetic_atom": 8.4}]}, "ground_state": {"method": "r²SCAN", "program": "dft", "energy_above_hull_meV_per_atom": 34}, "notes_on_the_results": {"notes": ["By their coarse meshes of k-points, the list's energies can be several meV off.", "Spins are opposed in all of the Cr–Cr pairs at 4.09 Å and in none at 5.02 Å. The spins form alternating (001) layers, 4.1 Å apart.", "This is the lowest state found from seven collinear starts. The list's distances and energies, per Cr, are from rougher runs with fewer k-points, on the structure relaxed from parallel spins. With the two compared states relaxed and with the full k-points, this state lies 7.9 meV per Cr below parallel spins. The list leaves out further states, from +66 up."]}}